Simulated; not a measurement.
{"formula": "Pb3ZrTi2O9", "space_group": "Cm", "property": "Seebeck coefficient against doping and temperature", "of": {"carriers": "electrons"}, "method": {"name": "Boltzmann equation at a constant relaxation time, on r²SCAN's bands with spin–orbit coupling", "program": "The DFT code and BoltzTraP2 26.3.1", "known_error": "In our only tests with gaps over 1 eV in r²SCAN, on three oxides and TiCoSb, whose gaps reach 2.2 eV, it fell short of all 14 measured coefficients, typically by a third."}, "notes": ["BoltzTraP2 interpolated the bands from 419 k-points that symmetry leaves distinct, and misses further points near the edges by about 1 meV.", "Each mass is that of one parabolic band with as many electrons and the same conductivity or Seebeck coefficient.", "While one sign of carrier conducts, the coefficient depends on how the relaxation time changes with energy, and not on its length. The second set of values has scattering in proportion to the density of states, which in doped crystals missed measurements by more, nearly always falling short, and sometimes had the wrong sign.", "The highest power factor is sought among the dopings of 10¹⁷ to 10²¹ per cm³ that give the coefficient the carriers' own sign, and leave the Fermi level within 0.5 eV of the gap.", "Doping only moves the Fermi level in the static crystal's bands, which is crude at 10²¹ per cm³. Phonon drag and polarons are left out, and whether the crystal can be so doped or so heated isn't calculated.", "The remaining notes are on the crystal's structure and ground state.", "The gap in r²SCAN is typically 20 to 30% too narrow, by our tests."], "caution": "Some of these results are doubtful; see the notes after them.", "structure": {"cell": {"a": 10.277, "b": 5.603, "c": 7.035, "beta": 85.87}, "sites": [["Pb", "2a", 0, 0, 0], ["Pb", "2a", 0.3346, 0, 0.3257], ["Pb", "2a", 0.6577, 0, 0.6918], ["Zr", "2a", 0.976, 0, 0.4957], ["Ti", "2a", 0.3055, 0, 0.8242], ["Ti", "2a", 0.6511, 0, 0.1651], ["O", "2a", 0.1192, 0, 0.6615], ["O", "2a", 0.4409, 0, -0.0332], ["O", "2a", 0.7878, 0, 0.3039], ["O", "4b", 0.0345, 0.2623, 0.297], ["O", "4b", 0.1962, 0.2527, -0.0254], ["O", "4b", 0.358, 0.2449, 0.6414]], "relaxed_in": "r²SCAN", "starting_structure": "a calculated one from the Materials Project"}, "values": {"net_doping_per_cm3": [1e+18, 1e+19, 1e+20, 1e+21], "seebeck_coefficient_microvolt_per_K": {"300 K": [-619, -421, -223, -53], "600 K": [-681, -482, -284, -96], "900 K": [-716, -518, -320, -126]}, "seebeck_coefficient_with_scattering_by_density_of_states_microvolt_per_K": {"300 K": [-602, -404, -209, -37], "600 K": [-662, -463, -265, -74], "900 K": [-694, -496, -298, -103]}, "seebeck_coefficient_by_axis_microvolt_per_K": {"best conducting": {"300 K": [-621, -422, -225, -56], "600 K": [-685, -487, -289, -103], "900 K": [-722, -524, -326, -134]}, "second": {"300 K": [-617, -419, -221, -48], "600 K": [-675, -476, -278, -85], "900 K": [-705, -507, -308, -111]}, "third": {"300 K": [-612, -415, -232, -108], "600 K": [-773, -576, -383, -220], "900 K": [-873, -676, -479, -285]}}, "conductivity_over_relaxation_time_1e18_per_ohm_m_s": {"300 K": [0.024, 0.24, 2.4, 20], "600 K": [0.022, 0.22, 2.2, 19], "900 K": [0.02, 0.2, 1.9, 17]}, "conductivity_over_relaxation_time_by_axis_1e18_per_ohm_m_s": {"best conducting": {"300 K": [0.038, 0.38, 3.8, 34], "600 K": [0.036, 0.35, 3.5, 32], "900 K": [0.033, 0.33, 3.2, 29]}, "second": {"300 K": [0.034, 0.34, 3.3, 27], "600 K": [0.03, 0.3, 2.9, 24], "900 K": [0.026, 0.26, 2.5, 21]}, "third": {"300 K": [0.00021, 0.0021, 0.019, 0.27], "600 K": [0.00025, 0.0026, 0.026, 0.39], "900 K": [0.00042, 0.0042, 0.043, 0.61]}}, "fermi_level_above_the_conduction_band_bottom_eV": {"300 K": [-0.13, -0.07, 0.0, 0.13], "600 K": [-0.3, -0.18, -0.06, 0.12], "900 K": [-0.5, -0.32, -0.13, 0.1]}, "conductivity_mass_in_electron_masses": {"300 K": [1.2, 1.2, 1.2, 1.4], "600 K": [1.3, 1.3, 1.3, 1.5], "900 K": [1.4, 1.4, 1.5, 1.7]}, "seebeck_mass_in_electron_masses": {"300 K": [2.6, 2.6, 2.5, 1.8], "600 K": [2.1, 2.1, 2.1, 1.7], "900 K": [1.9, 1.9, 1.8, 1.6]}, "highest_power_factor_over_relaxation_time_1e10_W_per_m_K2_s": {"300 K": 13, "600 K": 23, "900 K": 31}, "doping_at_that_power_factor_per_cm3": {"300 K": 2e+20, "600 K": 4e+20, "900 K": 5e+20}, "seebeck_coefficient_at_that_power_factor_microvolt_per_K": {"300 K": -169, "600 K": -174, "900 K": -179}, "gap_of_these_bands_eV": 2.45}, "ground_state": {"method": "r²SCAN", "program": "dft", "energy_above_hull_meV_per_atom": 20, "magnetic_order": "none"}, "notes_on_the_results": {"notes": ["The bands have a gap of 2.45 eV, against a gap of 2.48 eV without spin–orbit coupling.", "Within 0.3 eV of their bottom, the conduction bands have minima at the zone-boundary point k = (1, 0, 0.5) (one valley) and at the zone-boundary point k = (1, 0, 0.5) (one valley, 0.28 eV higher). Here k is in the reciprocal axes of the conventional cell. Valleys with a barrier of under 15 meV between them count as one.", "The values without an axis are for grains of all orientations side by side. In so low a symmetry the axes are the conductivity's principal ones, which are found anew at each doping and temperature. It can conduct under 5% as well along the third as it does at best, so the coefficient there is of little use."]}, "run_times": {"this_property": ["r²SCAN+SOC single point with band energies, 4 runs (15 atoms, 48 k-points): from 62 s (bands at 150 k-points) to 88 s (bands at 69 k-points) on 16 vCPUs (Intel Xeon), summing to 5.0 min.", "BoltzTraP2, band interpolation and Boltzmann transport (15 atoms, 22 bands, 419 irreducible k-points): 8 s on 4 vCPUs (AMD EPYC).", "BoltzTraP2, band interpolation and search for valleys (15 atoms, 22 bands, 419 irreducible k-points): 3 s on 4 vCPUs (AMD EPYC).", "Together these used 81 vCPU-minutes."]}}